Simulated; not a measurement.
{"material": "amorphous Hf₄₆Zr₄₀Al₁₄ oxide", "family": "amorphous high-κ oxides", "design": {"base": "Hf", "second": "Al", "second_percent": 14, "third": "Zr", "third_percent": 40, "fourth": null, "fourth_percent": 0, "nitrogen": 0}, "nominal_atomic_percent": {"Al": 4.78, "Hf": 15.7, "O": 65.87, "Zr": 13.65}, "method": "One cell of this glass, which learned potentials quenched from the melt and DFT then relaxed. One cell's values scatter about the glass's. Springs kept the hot anions from pairing. So fast a quench leaves more disorder than a real glass has, and the composition may really crystallise or unmix. VASP then calculated the cells in r²SCAN+rVV10 at one k-point, without spin. A cell counts as relaxed if no force is over 0.15 eV/Å. A learned potential proposes how the ions follow a strain or a field, and directions in which it slides are pinned. That can leave one cell's modulus a fifth too high. The moduli are Voigt's averages, an upper bound. Neighbours are counted within 1.32 times the cation's usual distance to its three nearest anions, and their means are over the cations. The mean bond length averages each kind of bond's median. The formation energy is from the elements' crystals and molecules, whose runs had their own cutoff and k-meshes, with no correction. The electrons' responses are plain r²SCAN's. The spectrum is of independent electrons on a finer mesh, with the empty bands raised by HSE06's shift. Tauc's line is fitted where α is 30,000 to 200,000 per cm, and no gap is given where it ends well below the cells' lowest transitions. The index is at 633 nm, from ε∞ in a finite field, with that spectrum's dispersion.", "check_against_measurements": {"summary": "Against measurements on dense films and bulk glasses of oxides and oxynitrides, this method's mean error, and its root-mean-square error in a change, were: density 1% low and 5% (45 cases); Young's modulus 18% low and 21% (29 cases); index 1% high and 3% (34 cases); dielectric constant κ 3% low and 37% (76 cases); Tauc gap 13% low and 23% (31 cases, and 1 with no value). Over amorphous materials of all sorts, they were 1% high and 2% for 50 bond lengths, and 1% high and 13% for 53 coordination numbers. No formation energy or thermal conductivity was compared.", "properties": {"density": {"bar": "met", "least_change_taken_as_resolved": "12%"}, "Young's modulus": {"bar": "missed, with an error in a change of 21% (23% among films), against a bar of 11% and 64% for predicting no change", "least_change_taken_as_resolved": "26%"}, "refractive index": {"bar": "missed, with an error in a change of 4.1% among films, against a bar of 3.5% and 19% for predicting no change", "least_change_taken_as_resolved": "7%"}, "dielectric constant κ": {"bar": "missed, with an error in a change of 37% (45% among films), against a bar of 15% and 90% for predicting no change", "least_change_taken_as_resolved": "57%"}, "Tauc gap": {"bar": "missed, with an error in a change of 23%, against a bar of 9% and 39% for predicting no change", "least_change_taken_as_resolved": "26%"}, "mean bond length": {"bar": "missed, with an error in a change of 2.7% among films, against a bar of 2% and 22% for predicting no change", "least_change_taken_as_resolved": "4%"}, "mean coordination number": {"bar": "missed, with an error in a change of 13% (15% among films), against a bar of 10% and 69% for predicting no change", "least_change_taken_as_resolved": "17%"}}}, "known_limit": "In the comparison with measurements, five of nine films with much La or Zr had a calculated κ of 1.6 to 1.8 times the measured one, though two of LaLuO₃ had a third too little. So a rise in κ that comes from adding either may not be real.", "atoms_in_the_cell": {"Al": 6, "Hf": 15, "O": 65, "Zr": 13}, "density_g_per_cm3": 7.025, "youngs_modulus_gpa": 144.004, "mean_coordination": 6.088, "mean_bond_length_angstrom": 2.064, "formation_energy_ev_per_atom": -3.622, "bulk_modulus_gpa": 120.827, "shear_modulus_gpa": 55.328, "failures": [], "structure_from_the_learned_potential": {"cubic_cell_side_angstrom": 10.633, "positions_angstrom": {"Al": [[5.52, 5.039, 8.403], [1.707, 4.521, 9.685], [8.225, 0.597, 8.423], [5.542, 9.598, 4.417], [10.338, 2.188, 10.043], [4.566, 5.594, 0.421]], "Hf": [[2.842, 0.766, 3.358], [5.157, 0.136, 1.391], [1.651, 4.091, 4.167], [0.163, 8.804, 7.919], [8.592, 3.873, 4.577], [6.768, 3.018, 0.257], [0.913, 10.098, 0.909], [5.636, 1.853, 6.314], [2.995, 3.468, 6.981], [4.576, 6.459, 3.308], [9.103, 7.056, 2.888], [3.157, 1.406, 9.903], [6.314, 8.24, 8.648], [8.189, 3.198, 7.636], [6.904, 6.709, 5.752]], "O": [[5.463, 4.351, 10.029], [7.492, 2.106, 9.306], [9.18, 2.188, 0.772], [5.431, 5.009, 1.918], [4.897, 6.77, 9.691], [3.486, 4.703, 3.426], [1.462, 9.97, 2.888], [6.505, 6.351, 7.728], [8.478, 7.634, 4.754], [0.844, 7.223, 6.327], [10.097, 6.342, 0.895], [7.147, 10.303, 4.076], [7.669, 7.516, 10.042], [9.444, 0.617, 4.603], [3.963, 7.061, 1.441], [4.94, 10.616, 5.754], [1.286, 10.556, 7.556], [9.281, 10.186, 7.399], [2.703, 5.39, 0.187], [7.174, 0.228, 1.298], [4.456, 9.838, 3.072], [7.389, 1.151, 6.96], [4.993, 1.746, 0.079], [9.291, 4.626, 8.422], [8.122, 4.597, 0.22], [1.952, 7.936, 8.605], [2.518, 3.117, 9.022], [9.593, 2.791, 3.193], [9.404, 2.769, 6.112], [4.205, 2.987, 5.371], [9.594, 7.145, 8.049], [10.185, 9.307, 9.98], [1.395, 2.68, 6.072], [7.029, 8.627, 6.722], [5.227, 9.272, 0.049], [10.552, 9.326, 5.664], [0.277, 3.838, 10.441], [4.577, 1.756, 2.846], [5.562, 7.835, 4.536], [6.177, 3.603, 7.471], [2.662, 7.143, 3.62], [10.48, 4.882, 4.871], [6.992, 2.698, 2.247], [2.35, 5.104, 5.835], [5.942, 5.361, 4.541], [7.871, 8.146, 1.931], [0.323, 7.665, 3.06], [2.998, 0.358, 1.133], [3.025, 8.428, 5.898], [0.874, 4.861, 2.43], [4.422, 8.511, 7.971], [9.725, 1.763, 8.45], [8.514, 5.166, 2.957], [2.172, 0.127, 5.207], [3.977, 1.558, 7.642], [1.275, 5.304, 8.177], [1.077, 1.169, 10.424], [3.943, 5.177, 7.708], [6.841, 2.76, 4.818], [1.723, 2.318, 3.313], [9.68, 10.334, 1.733], [8.267, 5.174, 6.135], [7.384, 9.939, 9.259], [1.809, 8.315, 0.62], [3.173, 10.221, 9.226]], "Zr": [[8.487, 1.072, 2.751], [8.471, 9.63, 5.533], [1.48, 8.692, 4.535], [3.312, 10.143, 7.086], [3.552, 8.303, 10.089], [9.729, 4.084, 1.563], [10.383, 5.566, 6.792], [8.304, 9.344, 0.401], [5.343, 3.512, 3.466], [9.042, 6.128, 9.825], [1.772, 6.621, 1.827], [0.185, 1.03, 6.179], [2.731, 6.767, 7.111]]}}, "structure_relaxed_by_dft": {"cubic_cell_side_angstrom": 10.618, "positions_angstrom": {"Al": [[5.514, 5.046, 8.415], [1.705, 4.519, 9.679], [8.212, 0.6, 8.404], [5.528, 9.583, 4.424], [10.324, 2.186, 10.022], [4.567, 5.578, 0.432]], "Hf": [[2.84, 0.762, 3.356], [5.144, 0.111, 1.393], [1.633, 4.084, 4.152], [0.16, 8.787, 7.906], [8.559, 3.874, 4.552], [6.759, 2.977, 0.262], [0.911, 10.085, 0.899], [5.627, 1.858, 6.324], [2.986, 3.474, 6.978], [4.57, 6.455, 3.309], [9.086, 7.051, 2.881], [3.165, 1.401, 9.878], [6.308, 8.226, 8.643], [8.185, 3.203, 7.611], [6.902, 6.695, 5.759]], "O": [[5.449, 4.323, 10.03], [7.484, 2.09, 9.276], [9.155, 2.188, 0.755], [5.416, 5.008, 1.93], [4.898, 6.729, 9.669], [3.473, 4.693, 3.429], [1.463, 9.955, 2.876], [6.548, 6.327, 7.753], [8.464, 7.613, 4.756], [0.843, 7.228, 6.32], [10.058, 6.342, 0.904], [7.129, 10.285, 4.07], [7.651, 7.515, 10.047], [9.434, 0.622, 4.594], [3.966, 7.054, 1.435], [4.933, 10.605, 5.755], [1.287, 10.529, 7.547], [9.273, 10.172, 7.399], [2.699, 5.396, 0.188], [7.156, 0.262, 1.287], [4.44, 9.812, 3.079], [7.39, 1.136, 6.927], [4.994, 1.727, 0.086], [9.301, 4.617, 8.397], [8.096, 4.583, 0.194], [1.945, 7.927, 8.596], [2.542, 3.132, 9.021], [9.584, 2.793, 3.186], [9.396, 2.773, 6.086], [4.189, 2.977, 5.37], [9.583, 7.13, 8.033], [10.175, 9.294, 9.964], [1.392, 2.684, 6.057], [7.017, 8.611, 6.723], [5.235, 9.243, 0.036], [10.523, 9.316, 5.654], [0.275, 3.837, 10.42], [4.58, 1.741, 2.836], [5.553, 7.821, 4.551], [6.162, 3.596, 7.479], [2.655, 7.13, 3.615], [10.448, 4.89, 4.837], [7.0, 2.724, 2.264], [2.3, 5.1, 5.832], [5.932, 5.351, 4.544], [7.855, 8.171, 1.95], [0.317, 7.664, 3.058], [2.999, 0.358, 1.129], [3.029, 8.419, 5.879], [0.868, 4.848, 2.41], [4.412, 8.469, 7.956], [9.725, 1.769, 8.419], [8.492, 5.165, 2.942], [2.164, 0.131, 5.199], [3.963, 1.556, 7.648], [1.301, 5.304, 8.17], [1.083, 1.174, 10.404], [3.969, 5.185, 7.642], [6.822, 2.751, 4.83], [1.722, 2.314, 3.295], [9.672, 10.332, 1.722], [8.254, 5.152, 6.124], [7.377, 9.928, 9.241], [1.806, 8.303, 0.62], [3.185, 10.192, 9.217]], "Zr": [[8.48, 1.069, 2.756], [8.449, 9.622, 5.538], [1.47, 8.681, 4.526], [3.306, 10.124, 7.077], [3.545, 8.272, 10.07], [9.7, 4.082, 1.554], [10.392, 5.548, 6.77], [8.287, 9.344, 0.398], [5.326, 3.502, 3.471], [9.015, 6.119, 9.804], [1.767, 6.614, 1.824], [0.176, 1.035, 6.168], [2.736, 6.767, 7.099]]}}, "run_times": ["melt and quench on the learned potential PET-MAD-S 1.6 (with VASP's single points, to correct its pressure), 6 runs (99 to 100 atoms): 4,937 to 8,774 s each on 4 vCPUs (AMD EPYC).", "r²SCAN+rVV10 relaxation in VASP, 6 runs (99 to 100 atoms): 315 to 818 s each on 16 vCPUs (AMD EPYC).", "r²SCAN response to a field in VASP, 4 runs (99 to 100 atoms): 896 to 1,646 s each on 16 vCPUs (AMD EPYC, Intel Xeon).", "r²SCAN+rVV10 force constants in VASP, 4 runs (99 to 100 atoms): 613 to 722 s each on 16 vCPUs (AMD EPYC, Intel Xeon).", "r²SCAN+rVV10 elastic constants in VASP, 6 runs (99 to 100 atoms): 687 to 1,937 s each on 16 vCPUs (AMD EPYC, Intel Xeon).", "HSE06 levels in VASP, 4 runs (99 to 100 atoms): 230 to 304 s each on 16 vCPUs (AMD EPYC).", "r²SCAN optical spectrum in VASP, 4 runs (99 to 100 atoms): 621 to 952 s each on 16 vCPUs (AMD EPYC)."]}